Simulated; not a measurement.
{"formula": "BaLa2F8", "space_group": "C2/m", "property": "dielectric response", "method": {"name": "r²SCAN perturbation theory, at 0 K", "program": "dft", "known_error": "In our tests against measurements, in r²SCAN, electronic permittivities of main-group and closed-shell compounds were typically 4% too high (65 crystals), and static ones from 20 to 40 were 16% off (20, mostly measured at room temperature)."}, "notes": ["The indices and the reflectance, at normal incidence, hold well below the gap and above the vibrations, and the polarisability is by Clausius and Mossotti's relation. A single permittivity is a mean over directions, and the single index and the reflectance follow from the mean electronic permittivity. The principal indices are listed lowest first, and the birefringence is their spread.", "Tensors have x along a and y in the plane of a and b, and a Born tensor is that of the atom at its site's listed position, with a row for each direction of the field. An element's sites are numbered in the structure's order.", "The listed frequencies are harmonic, at Γ and transverse, with each degenerate set given once. Stability away from Γ wasn't calculated.", "The remaining notes are on the crystal's structure and ground state.", "The gap of a halide in r²SCAN is typically 25 to 35% too narrow, by our tests."], "structure": {"cell": {"a": 7.348, "b": 11.025, "c": 4.44, "beta": 101.82}, "sites": [["Ba", "2a", 0, 0, 0], ["La", "4h", 0, 0.323, 0.5], ["F", "4g", 0, 0.2447, 0], ["F", "4i", 0.377, 0, 0.2043], ["F", "8j", 0.1862, 0.1358, 0.5663]], "relaxed_in": "r²SCAN", "starting_structure": "a calculated one, made by putting other elements into a structure from the Materials Project or the Crystallography Open Database and relaxing it with the learned potential PET-OMat"}, "values": {"static_permittivity": 20.2, "electronic_permittivity": 2.5, "ionic_permittivity": 17.7, "refractive_index": 1.58, "principal_refractive_indices": [1.56, 1.589, 1.599], "birefringence": 0.039, "reflectance_below_the_gap": 0.051, "electronic_polarisability_Å3_per_formula_unit": 14.0, "static_permittivity_tensor": [[13.6, 0, -2.8], [0, 9.98, 0], [-2.8, 0, 37.1]], "electronic_permittivity_tensor": [[2.52, 0, -0.02], [0, 2.56, 0], [-0.02, 0, 2.44]], "born_charges_e": [{"site": "Ba", "mean": 2.7, "tensor": [[2.64, 0, 0.09], [0, 2.86, 0], [0.17, 0, 2.59]]}, {"site": "La", "mean": 3.97, "tensor": [[4.08, 0, -0.14], [0, 4.11, 0], [-0.19, 0, 3.73]]}, {"site": "F1", "mean": -1.35, "tensor": [[-0.77, 0, 0.26], [0, -1.22, 0], [0.27, 0, -2.06]]}, {"site": "F2", "mean": -1.32, "tensor": [[-1.12, 0, -0.31], [0, -1.75, 0], [-0.3, 0, -1.09]]}, {"site": "F3", "mean": -1.32, "tensor": [[-1.75, 0.1, 0.07], [0.12, -1.28, 0.04], [0.07, 0.05, -0.94]]}], "infrared_active_frequencies_cm-1": [29, 95, 108, 120, 154, 163, 197, 218, 225, 241, 249, 284, 286, 356, 414], "permittivity_that_each_adds": [9.76, 2.01, 0.2, 0.8, 0.87, 0.06, 0.53, 0.54, 0.22, 1.38, 0.74, 0.25, 0.01, 0.32, 0.0], "other_optical_frequencies_cm-1": [62, 87, 137, 154, 170, 199, 225, 231, 247, 267, 286, 294, 317, 356, 366], "highest_polar_longitudinal_frequency_cm-1": 462}, "ground_state": {"method": "r²SCAN", "program": "dft", "energy_above_hull_meV_per_atom": 39, "magnetic_order": "none"}, "notes_on_the_results": {"notes": ["Of the 17.7 that the ions add to the mean permittivity, 9.76 comes from the vibration at 29 cm⁻¹ (kinetic energy 74% Ba, 13% F and 13% La) and 2.01 from that at 95 cm⁻¹ (57% F and 40% Ba). The polar vibrations' mean frequency, weighted by what each adds and taken over inverse squares, is 38 cm⁻¹.", "The lowest optical vibration's kinetic energy is 74% Ba, 13% F and 13% La, and the highest one's 100% F.", "The structure's symmetry forbids piezoelectricity."]}, "run_times": {"this_property": ["r²SCAN DFPT Γ-point phonons, permittivity and Born charges with their ground state (11 atoms, 54 k-points, further k-points of its own for the field's response): 40 s on 4 vCPUs (Intel Xeon 6975P-C)."]}}